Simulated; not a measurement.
{"formula": "RhSn2", "space_group": "Cmce", "property": "surface energy and work function", "of": {"face": "(3 1 1)", "termination": "Sn, with 2 Sn at 0.23 Å beneath it as cut"}, "method": {"name": "r²SCAN on a slab", "program": "dft", "known_error": "In our r²SCAN tests, work functions were 0.2 eV too low on average and up to 0.7 (37 faces of 16 crystals), and five elements' mean surface energies within 21% of measurement; compounds' are untested."}, "notes": ["The surface stress is rough: in our test on one face of a metal, it went from 0.8 to 1.9 N/m with the mesh and the thickness.", "The cut breaks 17.2 Sn–Sn (3.16 to 3.35 Å), 14.7 Rh–Sn (2.75 to 2.78 Å) and 2.5 Rh–Rh (2.90 Å) bonds per nm², for the two new faces together.", "The slab is bare and stoichiometric. A learned potential (PET-OMat) chose its cut and starting positions, from which r²SCAN relaxed it. A reconstruction may have been missed, and no other thickness was tried.", "The values leave out spin–orbit coupling."], "values": {"surface_energy_J_per_m2": 0.97, "work_function_eV": 4.47, "tensile_surface_stress_averaged_over_directions_N_per_m": 1.3, "outer_atoms_move_out_from_slab_middle_A": {"Sn": 0.14}}, "structure": {"cell": {"a": 12.292, "b": 6.325, "c": 6.328}, "sites": [["Rh", "8d", 0.118, 0, 0], ["Sn", "8e", 0.25, 0.247, 0.25], ["Sn", "8f", 0, 0.1636, 0.6634]], "relaxed_in": "r²SCAN", "starting_structure": "a calculated one from the Materials Project", "slab": {"atoms": 48, "thickness_A": 12.1, "surface_cell": {"a": 8.95, "b": 9.37, "gamma": 76.2}}}, "ground_state": {"method": "r²SCAN", "program": "dft", "energy_above_hull_meV_per_atom": 0, "magnetic_order": "none"}, "run_times": {"this_property": ["The learned potential PET-OMat, first guess at the structure, which DFT may not use (12 atoms): 11 s on 4 vCPUs (AMD EPYC).", "The learned potential PET-OMat, screening and relaxations of candidate slabs, 4 runs (at most 112 atoms): from 35 s (1 face) to 3.0 min (14 faces) on 16 vCPUs (Intel Xeon), summing to 5.5 min.", "r²SCAN relaxation in a fixed cell, 4 runs (cell with vacuum): from 2.7 min (24 atoms, 36 k-points, 6 steps) to 18 min (48 atoms, 18 k-points, 8 steps) on 16 vCPUs, summing to 33 min.", "r²SCAN single point, 8 runs: from 14 s (12 atoms, 891 k-points) to 5.4 min (48 atoms, 45 k-points, cell with vacuum) on 16 vCPUs, summing to 15 min.", "Together these used 14 vCPU-hours.", "These runs were for 4 cuts of its faces together."]}}